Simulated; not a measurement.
{"formula": "Ba3P2Se8", "space_group": "P2_1/c", "property": "point defect", "of": {"defect": "Ba vacancy", "site": ["Ba", "4e", 0.4231, 0.516, 0.3271]}, "method": {"name": "HSE06 supercell at one k-point, with the atoms held where r²SCAN+rVV10 left them after a search in PBEsol, and corrected for its size", "program": "VASP 6.6.1, with our DFT code for the band gap and the permittivities, and pydefect 0.10.1 for the correction", "known_error": "This sort of defect wasn't checked systematically, but donors' levels deeper than 0.1 eV were 0.3 eV from measured ones on average, and anion vacancies' 0.5 eV; it binds localised holes less deeply than our study in r²SCAN, by up to 2 eV in the widest gaps."}, "notes": ["Charges from +2 to −2 were calculated, in a supercell of 104 atoms whose images lie 13.8 Å apart. There, at one mean-value k-point, away from Γ, VASP relaxed 52 defect structures with PBEsol, and then, with r²SCAN+rVV10, the best at each charge that the defect held. A relaxation stops, often at its first step in the second functional, once it is predicted to gain under 4 meV more in the first or 8 meV in the second, and that gain is counted. One that runs out of steps may have up to 50 meV left. The size correction (after Kumagai and Oba) uses a static permittivity of 11.2 to 13.6 by axis. Of three sites it is on the one that is lowest at a charge of −2, by 0.17 and 0.18 eV in PBEsol. Its other charges were started only there, and on another site its levels may differ.", "At a charge of 0 or above, the vacancy's holes can bond the anions around it in many ways. So further starting structures brought those anions together, or moved one towards the empty site. The most promising new structures, if any, were also relaxed in r²SCAN+rVV10, and count where it finds them clearly lower. A still lower one isn't ruled out.", "Only the nearest neighbours are listed, so longer bonds may be left out.", "The remaining notes are on the crystal's structure and ground state.", "The gap in r²SCAN+rVV10 is typically 20 to 30% too narrow, by our tests."], "caution": "Some of these results are doubtful; see the notes after them.", "structure": {"cell": {"a": 18.019, "b": 6.888, "c": 12.241, "beta": 89.69}, "sites": [["Ba", "4e", 0.0783, 0.0083, 0.1478], ["Ba", "4e", 0.2545, 0.0682, 0.4719], ["Ba", "4e", 0.4231, 0.516, 0.3271], ["P", "4e", 0.1389, 0.5459, 0.3326], ["P", "4e", 0.3619, 0.0206, 0.1673], ["Se", "4e", 0.0695, 0.716, 0.8975], ["Se", "4e", 0.0908, 0.2309, 0.8927], ["Se", "4e", 0.1248, 0.5472, 0.1537], ["Se", "4e", 0.2486, 0.5856, 0.409], ["Se", "4e", 0.2513, 0.1429, 0.2005], ["Se", "4e", 0.3781, 0.7345, 0.0913], ["Se", "4e", 0.4199, 0.0098, 0.326], ["Se", "4e", 0.421, 0.2345, 0.0646]], "relaxed_in": "r²SCAN+rVV10", "starting_structure": "a calculated one from the Materials Project"}, "values": {"host_band_gap_eV": 2.04, "stable_charges": null, "transition_levels": [{"charges": "+2/0", "above_valence_band_eV": null, "below_conduction_band_eV": null}, {"charges": "0/-2", "above_valence_band_eV": 0.63, "below_conduction_band_eV": 1.41}]}, "ground_state": {"method": "r²SCAN+rVV10", "program": "our DFT code", "energy_above_hull_meV_per_atom": 7, "magnetic_order": "none"}, "notes_on_the_results": {"notes": ["VASP then ran HSE06 on five of the defect's structures and on the perfect cell, with the atoms held. Those are the states that were stable in r²SCAN or might become so, and the hybrid hasn't tested any other charge. The valence-band top is the perfect cell's highest level, moved by r²SCAN's step from its k-point to the true top, and the gap of 2.0 eV is HSE06's by our DFT code.", "As the Fermi level rises through the gap, the defect's charge seems to go from +2 to 0, then −2. (+2/0) isn't settled: at a charge of +1, its electron might trap itself in so polar a crystal, and no distortion that would trap it was calculated. Whatever that state's energy, the charges +2 and 0 cross 0.29 eV above the valence-band top and 1.74 eV below the conduction-band bottom. The charge of 0 may not be stable at all, since the state at a charge of +1 may lie lower. (0/−2) lies 0.63 eV above the valence-band top and 1.41 eV below the conduction-band bottom. It takes more than one electron at once (negative U), and there the charge −1 lies 0.19 eV higher.", "Counting from the valence-band top, the study from r²SCAN+rVV10's energies, in the same gap, has (+2/0) unsettled at 0.27 eV; (0/−1) unsettled at 0.44 eV; (−1/−2) at 0.67 eV. That study's energy at a charge of −1 isn't plain r²SCAN's, whose self-interaction tends to spread a carrier. The trapped hole's energy is taken from its orbital, as calculated in the same structure without that carrier.", "At a charge of −2, its 9 nearest Se (at first 3.33 to 3.75 Å away) move by up to 0.2 Å outwards and 0.2 Å inwards, and its nearest P (at first 3.88 Å away) moves by under 0.05 Å on average. At a charge of 0, one Se atom nearby moves 1.4 Å, and then has 1 P at 2.31 Å and 1 Se at 2.45 Å, while 3 other Se atoms move 0.8 to 1.2 Å towards the site. At a charge of +2, one Se atom nearby moves 3.6 Å, into the empty site, and then has 2 Se at 2.35 to 2.39 Å.", "With self-interaction taken out, the study in r²SCAN traps a hole 0.67 eV from the valence-band top, at a charge of −1. Methods can differ by half an eV or more on such a carrier, even on one structure.", "The remaining notes are on the crystal's structure and ground state.", "Learned potentials relaxed some other structures of this formula and put them higher, and DFT didn't calculate them, so one may still be lower."]}, "run_times": {"this_property": ["Our DFT code, r²SCAN single point, 2 runs (52 atoms): 12 s (8 k-points) and 31 s (30 k-points) on 16 vCPUs (AMD EPYC).", "Our DFT code, r²SCAN single point with band energies, 3 runs (52 atoms): from 19 s (8 k-points, bands at 5 k-points) to 51 s (8 k-points, bands at 32 k-points) on 16 vCPUs (AMD EPYC), summing to 1.7 min.", "Our DFT code, HSE06 single point (52 atoms, 4 k-points): 7.3 min on 32 vCPUs (AMD EPYC).", "Our DFT code, r²SCAN DFPT Γ-point phonons, permittivity and Born charges with their ground state (52 atoms, 12 k-points, further k-points of its own for the field's response): 15 min on 16 vCPUs (AMD EPYC).", "pydefect, finite-size charge corrections, 44 runs: 2 to 5 s each on 4 vCPUs, summing to 1.8 min.", "Its runs, timed or not, include those on the perfect crystal, and the semilocal search for the defect's structures."]}}